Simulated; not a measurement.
{"formula": "Rb4CrS4", "space_group": "P4_2/nmc", "property": "Bader charges", "method": {"name": "r²SCAN+rVV10, with Bader's analysis of the density", "program": "our DFT code", "known_error": "In our tests on over 100 crystals, our DFT code's and VASP's mean charges of an element differed by 0.01 e in the median, and by about 0.3 e at most, in perchlorates, where our DFT code's match a calculation with all the electrons."}, "notes": ["A Bader charge is not an oxidation state: in a salt it's usually smaller, and in an alloy it also counts how the atoms share the space.", "Our own script averages the atoms' charges, and gives any maximum of the density on a bond between two like atoms of a non-metal or metalloid to those atoms.", "The remaining notes are on the crystal's structure and ground state.", "Without a U, the gap in r²SCAN+rVV10 of a compound with moments on an open d shell can be several times too narrow.", "r²SCAN+rVV10 can choose the wrong magnetic order, or give one to a crystal that really has none."], "caution": "The crystal's structure or ground state is in some doubt; see the notes after the results.", "structure": {"origin_choice": 2, "cell": {"a": 9.049, "c": 6.933}, "sites": [["Rb", "8g", 0.25, 0.0292, 0.6021], ["Cr", "2a", 0.75, 0.25, 0.75], ["S", "8g", 0.25, 0.5479, 0.0744]], "relaxed_in": "r²SCAN+rVV10", "starting_structure": "a calculated one from the Alexandria database"}, "values": {"mean_charges_e": {"Rb": 0.81, "Cr": 1.38, "S": -1.15}, "mean_basin_volumes_Å3": {"Rb": 29.6, "Cr": 10.2, "S": 38.4}}, "ground_state": {"method": "r²SCAN+rVV10", "program": "our DFT code", "energy_above_hull_meV_per_atom": 16, "magnetic_order": "ferromagnetic", "kind_of_order_is_decided_in_this_method": false}, "notes_on_the_results": {"notes": ["The remaining notes are on the crystal's structure and ground state.", "The crystal lies 16 meV per atom above another structure of this formula, one built by analogy with a form of Rb₄SnS₄, in space group P-43n.", "The magnetic order is undecided, since the lowest states are too close to rank with confidence.", "The gap depends on the order: in r²SCAN+rVV10 and on the same k-points, another state, with opposed spins and no net moment, has a gap that is 0.16 eV wider."]}, "run_times": {"this_property": ["Our DFT code, r²SCAN+rVV10 single point with Bader charges (18 atoms, 64 k-points, spin-polarised): 19 s on 16 vCPUs (AMD EPYC)."]}}